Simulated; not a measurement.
{"formula": "ErWB4", "space_group": "Pbam", "property": "band gap under pressure", "method": {"name": "r²SCAN, from cells of slightly less and more volume with the shape and atoms relaxed, at 0 K", "program": "our DFT code", "known_error": "In our tests of r²SCAN on nine mostly stiff crystals without moments, the gap's dE/d ln V was on average 1.0 eV from the measured one and its dE/dP 7 meV per GPa, though a soft crystal's error per GPa can be many times that; none of those tests used our PAW files with 4f in the core."}, "notes": ["With 4f held in the core, the band edges are those of the other electrons, and the real crystal may have a 4f level between them.", "The slopes leave out spin–orbit coupling, which can change them.", "The remaining notes are on the crystal's structure and ground state.", "Er is calculated as trivalent, with its 4f electrons held in the core, so their moment and levels are left out. Its PAW file is pslibrary's, regenerated with an added f projector that was set by agreement with VASP.", "In an intermetallic compound, boride, carbide or silicide of a transition metal, the gap in r²SCAN can be too wide as well as too narrow.", "The ground state's values with spin–orbit coupling are our DFT code's without it, plus the changes that VASP finds in r²SCAN, since our DFT code can't add it with our PAW files that hold 4f electrons in the core."], "caution": "Some of these results are doubtful; see the notes after them.", "structure": {"cell": {"a": 5.998, "b": 11.586, "c": 3.599}, "sites": [["Er", "4g", 0.1277, 0.1492, 0], ["W", "4g", 0.1306, 0.4158, 0], ["B", "4h", 0.0233, 0.6938, 0.5], ["B", "4h", 0.1142, 0.5477, 0.5], ["B", "4h", 0.1331, 0.9682, 0.5], ["B", "4h", 0.2124, 0.8135, 0.5]], "relaxed_in": "r²SCAN", "starting_structure": "a calculated one from the Materials Project"}, "values": {"gap_slope_with_pressure_meV_per_GPa": -6.0, "gap_slope_with_log_volume_eV": 1.42, "least_direct_gap_slope_with_log_volume_eV": 0.73, "hydrostatic_bulk_modulus_GPa": 235}, "ground_state": {"method": "r²SCAN", "program": "our DFT code", "energy_above_hull_meV_per_atom": 0, "band_gap_eV": 0.28, "band_gap_with_spin_orbit_eV": 0.3, "magnetic_order_without_4f_moments": "none"}, "notes_on_the_results": {"notes": ["With 1% less and more volume (steps of 0.01 in ln V), and the shape and atoms relaxed, the pressure changes by +2.39 and −2.30 GPa, which is a bulk modulus of 235 GPa. Each 1% of volume changes a by 0.32%, b by 0.32% and c by 0.36%.", "The r²SCAN gap changes by −14 meV when squeezed and by +14 meV when stretched, so dE/d ln V is 1.42 eV and dE/dP is −6.0 meV per GPa.", "The least direct gap changes by −7 meV when squeezed and by +7 meV when stretched, so its dE/d ln V is 0.73 eV and its dE/dP is −3.1 meV per GPa.", "A slope of under 1 eV in the volume is within the method's error, so even its sign is unsure."]}, "run_times": {"this_property": ["Our DFT code, r²SCAN relaxation in a fixed cell, 6 runs (24 atoms, 160 k-points): from 12 s (1 step) to 26 s (4 steps) on 16 vCPUs (AMD EPYC), summing to 1.9 min.", "Our DFT code, r²SCAN single point with band energies, 3 runs (24 atoms, bands at 130 k-points): from 13 s (135 k-points) to 16 s (96 k-points) on 16 vCPUs (AMD EPYC), summing to 43 s.", "Together these used 43 vCPU-minutes."]}}